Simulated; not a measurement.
{"formula": "Cr5Rh", "space_group": "P4/mmm", "property": "Bader charges", "method": {"name": "r²SCAN, with Bader's analysis of the density", "program": "our DFT code", "known_error": "In our tests on over 100 crystals, our DFT code's and VASP's mean charges of an element differed by 0.01 e in the median, and by about 0.3 e at most, in perchlorates, where our DFT code's match a calculation with all the electrons."}, "notes": ["Sites are numbered by element in the order of the structure's list, and are given only where an element's atoms differ by 0.05 e or more.", "A Bader charge is not an oxidation state: in a salt it's usually smaller, and in an alloy it also counts how the atoms share the space.", "Our own script averages the atoms' charges, and gives any maximum of the density on a bond between two like atoms of a non-metal or metalloid to those atoms.", "Electrons between the atoms, as in an electride, count as an atom's unless the density has a maximum there.", "The remaining notes are on the crystal's structure and ground state.", "r²SCAN puts the magnetic metals Cr, Fe and Co too low in energy beside many of their compounds, so one that has been made can seem unstable, most of all where that element is among its competing phases.", "r²SCAN can give a metal moments that are too large, or that the real one lacks, and can choose the wrong order.", "r²SCAN's large moments on Cr made several metals' volumes over 5% too large in our tests."], "values": {"mean_charges_e": {"Cr": 0.2, "Rh": -1.01}, "charges_of_unlike_sites_e": {"Cr1": 0.05, "Cr2": 0.44, "Cr3": 0.03}, "mean_basin_volumes_Å3": {"Cr": 12.3, "Rh": 17.8}}, "structure": {"cell": {"a": 2.967, "c": 9.015}, "sites": [["Cr", "1a", 0, 0, 0], ["Cr", "2g", 0, 0, 0.3234], ["Cr", "2h", 0.5, 0.5, 0.1645], ["Rh", "1d", 0.5, 0.5, 0.5]], "relaxed_in": "r²SCAN", "starting_structure": "a calculated one from the Alexandria database"}, "ground_state": {"method": "r²SCAN", "program": "our DFT code", "energy_above_hull_meV_per_atom": 79, "magnetic_order": "ferrimagnetic"}, "run_times": {"this_property": ["Our DFT code, r²SCAN single point with Bader charges (6 atoms, 1,152 k-points, spin-polarised): 67 s on 4 vCPUs (Intel Xeon)."]}}